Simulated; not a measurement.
{"formula": "LaCuSe2", "space_group": "P2_1/c", "property": "phonon spectrum", "method": {"name": "harmonic phonons by finite displacements in r²SCAN", "program": "The DFT code for the forces and phonopy 4.13 for the interpolation, with our own scripts for the force constants and sums", "known_error": "In our tests of r²SCAN on insulators without moments, the highest optical frequency at Γ, without any longitudinal shift, was typically 1.3% from the measured one (91 crystals) and the entropy at 298 K 1.2% (62), with nine in ten within about 6 and 4%, but one soft polar mode was 30% too low."}, "notes": ["The force constants are from frozen waves at 8 distinct wavevectors, on a superlattice that is at least 13 Å across.", "The LO–TO splitting is from Born charges and ε∞ found by perturbation theory with r²SCAN.", "The optical frequencies at Γ are without the shift of the longitudinal modes.", "The sums over the modes are given whether or not the crystal survives to each temperature, and leave out anharmonicity and thermal expansion.", "An instability between the calculated wavevectors could be missed, as could a weak one to a uniform strain.", "The Debye temperature is that of a Debye spectrum with the same mean frequency, and can lie far from the usual one, which rests on the sound waves.", "The dispersion's lines are in the reciprocal axes of the conventional cell, and run from Γ up to the wave that doubles the primitive cell. A point with * is interpolated, which is least sure for the lowest branches, and can make a real mode imaginary. At ζ = 0 the longitudinal modes have their shift for that direction.", "Wavevectors q are in the reciprocal axes of the conventional cell.", "The remaining notes are on the crystal's structure and ground state.", "r²SCAN puts Cu's and Ag's filled d levels too high, so such a compound's gap is typically 0.6 to 1.1 eV too narrow, and can close."], "structure": {"cell": {"a": 6.853, "b": 7.596, "c": 7.24, "beta": 97.26}, "sites": [["La", "4e", 0.191, 0.0503, 0.2999], ["Cu", "4e", 0.4314, 0.6571, 0.452], ["Se", "4e", 0.0901, 0.7249, 0.4985], ["Se", "4e", 0.4088, 0.1144, 0.7229]], "relaxed_in": "r²SCAN", "starting_structure": "a measured one from the Crystallography Open Database"}, "values": {"has_imaginary_modes": false, "highest_frequency_cm-1": 213, "optical_frequencies_at_gamma_cm-1": [57, 60, 68, 69, 73, 74, 76, 78, 79, 88, 89, 90, 91, 92, 94, 97, 104, 104, 120, 125, 126, 128, 134, 136, 137, 141, 151, 152, 152, 153, 154, 157, 158, 161, 162, 168, 168, 170, 172, 174, 178, 180, 184, 185, 186], "highest_longitudinal_frequency_at_gamma_cm-1": 213, "frequencies_at_zone_boundary_cm-1": {"q = (1/2, 0, 0)": [43, 46, 50, 51, 62, 67, 68, 72, 76, 76, 78, 78, 79, 82, 82, 91, 96, 96, 101, 105, 108, 110, 120, 123, 125, 132, 138, 140, 142, 147, 153, 153, 154, 158, 160, 161, 162, 162, 165, 167, 172, 172, 175, 178, 187, 188, 192, 202], "q = (0, 0, 1/2)": [45, 45, 48, 48, 67, 67, 70, 70, 77, 77, 81, 81, 84, 84, 89, 89, 95, 95, 99, 99, 115, 115, 122, 122, 137, 137, 139, 139, 145, 145, 150, 150, 155, 155, 158, 158, 162, 162, 168, 168, 175, 175, 176, 176, 184, 184, 192, 192], "q = (0, 1/2, 0)": [46, 46, 53, 53, 66, 66, 69, 69, 80, 80, 81, 81, 83, 83, 91, 91, 96, 96, 102, 102, 106, 106, 113, 113, 135, 135, 141, 141, 144, 144, 150, 150, 156, 156, 157, 157, 164, 164, 167, 167, 173, 173, 177, 177, 184, 184, 203, 203], "q = (1/2, 0, 1/2)": [49, 49, 56, 56, 66, 66, 69, 69, 76, 76, 82, 82, 85, 85, 90, 90, 98, 98, 101, 101, 110, 110, 113, 113, 134, 134, 143, 143, 144, 144, 147, 147, 154, 154, 158, 158, 160, 160, 170, 170, 172, 172, 177, 177, 187, 187, 190, 190], "q = (1/2, 1/2, 0)": [50, 50, 59, 59, 62, 62, 64, 64, 72, 72, 76, 76, 83, 83, 90, 90, 96, 96, 102, 102, 112, 112, 125, 125, 134, 134, 142, 142, 147, 147, 150, 150, 152, 152, 157, 157, 159, 159, 169, 169, 174, 174, 175, 175, 186, 186, 194, 194], "q = (1/2, 1/2, 1/2)": [54, 54, 56, 56, 64, 64, 66, 66, 71, 71, 72, 72, 80, 80, 89, 89, 97, 97, 101, 101, 123, 123, 124, 124, 140, 140, 143, 143, 144, 144, 150, 150, 154, 154, 160, 160, 164, 164, 167, 167, 172, 172, 178, 178, 179, 179, 184, 184], "q = (0, 1/2, 1/2)": [55, 55, 58, 58, 65, 65, 67, 67, 73, 73, 73, 73, 82, 82, 94, 94, 96, 96, 103, 103, 112, 112, 124, 124, 140, 140, 140, 140, 145, 145, 150, 150, 157, 157, 162, 162, 164, 164, 165, 165, 169, 169, 173, 173, 184, 184, 192, 192]}, "dispersion_cm-1": {"(ζ, 0, 0)": {"ζ = 0": [0, 0, 0, 57, 60, 68, 69, 73, 74, 76, 78, 79, 88, 89, 90, 91, 92, 94, 104, 104, 105, 120, 126, 127, 128, 134, 136, 137, 141, 151, 152, 153, 154, 157, 158, 160, 161, 162, 168, 170, 172, 174, 177, 180, 184, 185, 185, 205], "ζ = 1/4*": [24, 29, 43, 58, 58, 65, 66, 72, 74, 76, 79, 81, 81, 86, 88, 89, 94, 96, 102, 106, 107, 115, 124, 126, 127, 134, 138, 139, 144, 147, 151, 153, 155, 156, 157, 160, 161, 162, 166, 169, 173, 175, 176, 178, 185, 187, 189, 204], "ζ = 1/2": [43, 46, 50, 51, 62, 67, 68, 72, 76, 76, 78, 78, 79, 82, 82, 91, 96, 96, 101, 105, 108, 110, 120, 123, 125, 132, 138, 140, 142, 147, 153, 153, 154, 158, 160, 161, 162, 162, 165, 167, 172, 172, 175, 178, 187, 188, 192, 202]}, "(0, ζ, 0)": {"ζ = 0": [0, 0, 0, 57, 61, 68, 69, 73, 75, 76, 78, 79, 89, 90, 90, 91, 92, 94, 97, 104, 106, 120, 125, 126, 128, 136, 137, 141, 141, 151, 152, 152, 154, 157, 158, 158, 162, 168, 168, 170, 172, 172, 177, 180, 180, 184, 186, 213], "ζ = 1/4*": [25, 28, 47, 57, 63, 67, 69, 70, 74, 75, 78, 81, 83, 87, 89, 91, 92, 98, 101, 104, 104, 116, 118, 128, 130, 136, 137, 141, 144, 146, 147, 152, 154, 156, 157, 160, 162, 167, 167, 170, 171, 173, 178, 179, 181, 186, 191, 211], "ζ = 1/2": [46, 46, 53, 53, 66, 66, 69, 69, 80, 80, 81, 81, 83, 83, 91, 91, 96, 96, 102, 102, 106, 106, 113, 113, 135, 135, 141, 141, 144, 144, 150, 150, 156, 156, 157, 157, 164, 164, 167, 167, 173, 173, 177, 177, 184, 184, 203, 203]}, "(0, 0, ζ)": {"ζ = 0": [0, 0, 0, 57, 60, 68, 72, 74, 74, 76, 78, 79, 88, 89, 90, 91, 92, 94, 97, 104, 104, 120, 126, 128, 129, 134, 137, 140, 141, 152, 152, 153, 154, 155, 157, 161, 162, 168, 168, 170, 172, 174, 177, 180, 184, 185, 186, 195], "ζ = 1/4*": [24, 27, 45, 59, 60, 64, 67, 74, 75, 76, 78, 84, 86, 87, 89, 91, 93, 97, 99, 101, 107, 119, 122, 129, 133, 137, 137, 139, 144, 147, 149, 151, 155, 155, 157, 158, 162, 168, 169, 169, 172, 174, 178, 178, 182, 186, 188, 194], "ζ = 1/2": [45, 45, 48, 48, 67, 67, 70, 70, 77, 77, 81, 81, 84, 84, 89, 89, 95, 95, 99, 99, 115, 115, 122, 122, 137, 137, 139, 139, 145, 145, 150, 150, 155, 155, 158, 158, 162, 162, 168, 168, 175, 175, 176, 176, 184, 184, 192, 192]}}, "density_of_states": {"bin_width_cm-1": 20, "percent_of_modes": [0, 1, 7, 16, 14, 9, 9, 19, 17, 8, 1]}, "mean_frequency_cm-1": 122, "mean_frequency_by_element_cm-1": {"La": 107, "Cu": 103, "Se": 139}, "debye_temperature_of_the_mean_frequency_K": 234, "widest_gap_cm-1": 0, "zero_point_energy_meV_per_atom": 22.7, "vibrational_free_energy_meV_per_atom": {"50 K": 22, "100 K": 16, "200 K": -9, "298 K": -46, "600 K": -202, "1000 K": -470}, "vibrational_entropy_J_per_K_mol_atoms": {"50 K": 5.6, "100 K": 16.1, "200 K": 31.1, "298 K": 40.6, "600 K": 57.7, "1000 K": 70.4}, "isochoric_heat_capacity_J_per_K_mol_atoms": {"50 K": 10.7, "100 K": 19.1, "200 K": 23.2, "298 K": 24.1, "600 K": 24.7, "1000 K": 24.9}, "isochoric_specific_heat_at_298_K_J_per_g_K": 0.268, "mean_on_site_force_constant_N_per_m": {"La": 107, "Cu": 46, "Se": 98}, "rms_displacement_along_one_axis_at_298_K_Å": {"La": 0.091, "Cu": 0.132, "Se": 0.092}, "rms_displacement_along_one_axis_at_0_K_Å": {"La": 0.037, "Cu": 0.055, "Se": 0.042}, "rms_displacement_by_axis_at_298_K_Å": {"La": {"a": 0.095, "b": 0.083, "c": 0.092}, "Cu": {"a": 0.119, "b": 0.142, "c": 0.131}, "Se": {"a": 0.095, "b": 0.088, "c": 0.092}}}, "ground_state": {"method": "r²SCAN", "program": "dft", "energy_above_hull_meV_per_atom": 0, "magnetic_order": "none"}, "notes_on_the_results": {"notes": ["The zone's boundary is listed only where a wave doubles the cell. The softest mode there has 57% of its kinetic energy on La and 33% on Se, and moves the atoms mostly along c.", "The spectrum has no gap wider than 6 cm⁻¹."]}, "run_times": {"this_property": ["r²SCAN single point (16 atoms, 64 k-points): 28 s on 4 vCPUs (AMD EPYC).", "r²SCAN single point, 108 runs: from 19 s (16 atoms, 64 k-points) to 81 s (32 atoms, 32 k-points) on 16 vCPUs (AMD EPYC), summing to 79 min.", "r²SCAN DFPT permittivity and Born charges with their ground state (16 atoms, 60 k-points, further k-points of its own for the field's response): 2.5 min on 16 vCPUs (AMD EPYC).", "phonopy, phonon spectrum and thermal properties from given force constants (16 atoms): 4 s on 4 vCPUs (AMD EPYC).", "phonopy, phonon density of states from given force constants (16 atoms): 3 s on 4 vCPUs (AMD EPYC).", "phonopy, phonon dispersion from given force constants (16 atoms): 2 s on 4 vCPUs (AMD EPYC).", "Together these used 22 vCPU-hours."]}}